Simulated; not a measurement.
{"formula": "Mg2V2O7", "space_group": "P-1", "property": "core-level binding energy in X-ray photoemission", "of": {"line": "Mg 2p3/2"}, "method": {"name": "HSE06 without the valence electrons' spin–orbit coupling, with a core electron taken out of one atom in a supercell of 88 atoms, and the valence electrons relaxed (ΔSCF)", "program": "dft", "known_error": "In our tests without moments, this calculation in HSE06 missed 25 measured lines of B to Ti by 0.45 eV on average, mostly on the low side."}, "notes": ["The hole leaves the supercell charged. The DFT code adds 0.54 eV for its periodic images, with the electrons' permittivity of 3.5 to 4.1 that it gives in r²SCAN.", "Counted from the valence band's top, an energy tells as much of that top as of the atom's charge, and a spectrum that is counted from the Fermi level would lie higher.", "The sites of Mg are numbered as the structure lists them, and a value without a site is the mean over its atoms.", "The energies are the calculation's own, with no measured line to set their scale. In the supercell, the DFT code's search for a lower state of the electrons was off. Satellites, vibrations and surfaces are left out.", "The remaining notes are on the crystal's structure and ground state.", "A real form can lie above another if it is made at high pressure or temperature. DFT can also misrank two forms, as r²SCAN puts rutile above anatase, and hcp Co above bcc.", "In our tests on thirteen oxides of pentavalent V, the gap in r²SCAN was from 13% narrower than the measured one to 30% wider, and more often wider."], "values": {"binding_energy_from_the_valence_band_top_eV": 46.7, "binding_energy_from_the_valence_band_top_by_site_eV": {"Mg1": 46.58, "Mg2": 46.81}, "counted_from": "the valence band's top"}, "structure": {"cell": {"a": 4.93, "b": 5.407, "c": 10.593, "alpha": 101.01, "beta": 102.38, "gamma": 98.56}, "sites": [["Mg", "2i", 0.012, 0.2896, 0.084], ["Mg", "2i", 0.0738, 0.2869, 0.5832], ["V", "2i", 0.3575, 0.2905, 0.8634], ["V", "2i", 0.4621, 0.1524, 0.3598], ["O", "2i", 0.1325, 0.4599, 0.7863], ["O", "2i", 0.1925, 0.0784, 0.933], ["O", "2i", 0.2095, 0.0543, 0.4379], ["O", "2i", 0.2642, 0.6147, 0.5402], ["O", "2i", 0.2929, 0.5813, 0.0449], ["O", "2i", 0.317, 0.2636, 0.2345], ["O", "2i", 0.3981, 0.1193, 0.7096]], "relaxed_in": "r²SCAN", "starting_structure": "a measured one from the Crystallography Open Database"}, "ground_state": {"method": "r²SCAN", "program": "dft", "energy_above_hull_meV_per_atom": 9, "magnetic_order": "none"}, "notes_on_the_results": {"notes": ["The same calculation in plain r²SCAN gives a mean of 48.75 eV. Part of that difference is the core's own, and alike in all of the element's crystals.", "The remaining notes are on the crystal's structure and ground state.", "The crystal lies 9 meV per atom above another structure of this formula, a measured one (COD 9009746) in space group P2_1/c."]}, "run_times": {"this_property": ["HSE06 single point (22 atoms, 18 k-points): 9 s on 16 vCPUs (AMD EPYC).", "r²SCAN DFPT permittivity and Born charges with their ground state (22 atoms, 40 k-points, further k-points of its own for the field's response): 9 s on 16 vCPUs (AMD EPYC).", "pydefect, image-charge correction: 3 s on 4 vCPUs (AMD EPYC).", "HSE06 ΔSCF core-level binding energy from a ground state and a spin-polarised core-hole run, 2 runs (88 atoms, 4 k-points): 24 to 26 min each on 32 vCPUs (AMD EPYC).", "r²SCAN single point (22 atoms, 16 k-points): 6 s on 4 vCPUs (AMD EPYC).", "r²SCAN ΔSCF core-level binding energy from a ground state and a spin-polarised core-hole run, 2 runs (88 atoms, 4 k-points): 81 to 93 s each on 16 vCPUs (AMD EPYC).", "Together these used 28 vCPU-hours."]}}